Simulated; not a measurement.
{"formula": "C3H9N3O2", "space_group": "P2_12_12_1", "property": "Bader charges", "method": {"name": "r²SCAN+rVV10, with Bader's analysis of the density", "program": "our DFT code", "known_error": "In our tests on over 100 crystals, our DFT code's and VASP's mean charges of an element differed by 0.01 e in the median, and by about 0.3 e at most, in perchlorates, where our DFT code's match a calculation with all the electrons."}, "notes": ["Sites are numbered by element in the order of the structure's list, and are given only where an element's atoms differ by 0.05 e or more.", "A Bader charge is not an oxidation state: in a salt it's usually smaller, and in an alloy it also counts how the atoms share the space.", "Our own script averages the atoms' charges, and gives any maximum of the density on a bond between two like atoms of a non-metal or metalloid to those atoms.", "The remaining notes are on the crystal's structure and ground state.", "In a crystal of molecules, the gap in r²SCAN+rVV10 was typically 35 to 45% narrower than by G₀W₀ in our tests."], "values": {"mean_charges_e": {"C": 1.3, "H": 0.3, "O": -1.29, "N": -1.35}, "charges_of_unlike_sites_e": {"C1": 1.83, "C2": 1.72, "C3": 0.35, "H1": 0.52, "H2": 0.04, "H3": 0.05, "H4": 0.03, "H5": 0.51, "H6": 0.06, "H7": 0.51, "H8": 0.5, "H9": 0.49}, "mean_basin_volumes_Å3": {"C": 6.2, "H": 4.1, "O": 16.3, "N": 15.2}}, "structure": {"cell": {"a": 6.943, "b": 6.588, "c": 11.7}, "sites": [["C", "4a", 0.0334, -0.0035, 0.4012], ["C", "4a", 0.1078, 0.3294, 0.7791], ["C", "4a", 0.1494, 0.9064, 0.9736], ["H", "4a", 0.0347, 0.5749, 0.2617], ["H", "4a", 0.0567, 1.0099, 0.9255], ["H", "4a", 0.087, 0.8862, 0.0583], ["H", "4a", 0.1476, 0.2735, 0.6927], ["H", "4a", 0.1234, 0.9394, 0.5619], ["H", "4a", 0.1529, 0.7595, 0.9305], ["H", "4a", 0.1813, 0.3965, 0.9937], ["H", "4a", 0.2091, 0.1139, 0.2767], ["H", "4a", 0.2323, 0.3826, 0.1405], ["O", "4a", 0.0669, 0.8138, 0.6931], ["O", "4a", 0.2396, 0.4015, 0.8399], ["N", "4a", 0.075, 0.0629, 0.2968], ["N", "4a", 0.1385, 0.4137, 0.0769], ["N", "4a", 0.1583, 0.0125, 0.4871]], "relaxed_in": "r²SCAN+rVV10", "starting_structure": "a calculated one from the Materials Project"}, "ground_state": {"method": "r²SCAN+rVV10", "program": "our DFT code", "energy_above_hull_meV_per_atom": 83, "magnetic_order": "none"}, "run_times": {"this_property": ["Our DFT code, r²SCAN+rVV10 single point with Bader charges (68 atoms, 72 k-points): 21 s on 16 vCPUs (AMD EPYC)."]}}